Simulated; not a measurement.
{"title": "On amorphous Al₂O₃ with 7.2 F per nm², one Al atom takes 2 hfac in exchange for the surface's halide", "sort": "ligand exchange", "process": "A model of a step in thermal atomic layer etching. Materials and reagents are varied systematically, so this pair needn't be a known or workable etch.", "surface": "amorphous Al₂O₃ with 7.2 F per nm². The reacting atom is one of the top Al atoms, chosen for its bonds to F. It starts with 2 O and 2 F as neighbours, of which 1 F is terminal.", "notation": "Each energy is that of its equation's right side less the left, so it's negative where energy is released. What isn't in square brackets is a gas. hfac is hexafluoroacetylacetonate.", "series": [{"series": "On fluorides and fluorinated surfaces, a metal atom takes 2 hfac in exchange for the surface's halide", "what_changes": "the surface", "here": "amorphous Al₂O₃ with 7.2 F per nm²"}, {"series": "On surfaces of Al₂O₃ that end in a halide, a metal atom takes 2 hfac in exchange for the surface's halide", "what_changes": "the face or the site", "here": "amorphous Al₂O₃ with 7.2 F per nm²"}, {"series": "On amorphous Al₂O₃ with 7.2 F per nm², one Al atom takes 2 of an anionic ligand in exchange for the surface's halide", "what_changes": "the ligand", "here": "hfac"}, {"series": "On amorphous Al₂O₃ with 7.2 F per nm², one Al atom takes one hfac after another", "what_changes": "their number", "here": 2}], "method": {"slab": "The slab was cut from a glass that the learned potential PET-MAD-S 1.6 quenched from the melt, and that r²SCAN+rVV10 relaxed to zero stress. Its lower part is held, and carries three split water molecules. That potential placed the water, and annealed the slab, and r²SCAN+rVV10 then chose among several forms. The top's F atoms took the places of the hydroxyls from four split water molecules. A search with that potential then led to a lower form of its top, which DFT confirmed and relaxed. For this record DFT relaxed all but the 52 held atoms of the slab's 103 (Al₃₆H₆O₅₃F₈), in a periodic cell of 10.36 by 10.70 Å at 90° (1.11 nm²) that is 30 Å high.", "dft": "Plane-wave PAW DFT in our DFT code, with a cutoff of 570 eV (around which the plane waves fade out), the Γ point alone, Gaussian smearing of 0.02 eV and a dipole correction. Each gas is one molecule in a box, at the same cutoff. Structures were converged on r²SCAN+rVV10's own forces, to 0.03 eV/Å unless a doubt says otherwise, by our optimiser, in which a learned potential only chooses the next point. Each energy is then a single point with a search for lower electronic states, magnetic ones included. The values in HSE06-D3(BJ), rev-vdW-DF2, RPBE and ωB97M-V are such single points on r²SCAN+rVV10's structures, and not those methods' own minima or saddles. RPBE has no dispersion term, so can put a state that dispersion binds, as it does a large adsorbed molecule, far too high.", "search": "Each changed surface was searched with the potential PET-MAD-S 1.6, learned from r²SCAN without spin, with D3(BJ) added, in 144 to 576 relaxations from random starts, short hot dynamics, ligands placed anew and hops of anions. Only forms in which every ligand is whole and bonded to the reacting atom, and no other metal atom has moved by over 1.6 Å, were counted. Those counts include a deeper search, from new starts and with more moves of anions, for the surface with 2 hfac on its Al atom and 2 F fewer and the surface without its Al atom and 3 F. More starts were then made from these states' forms and their relatives' (with other ligands, or more or fewer, on this slab or a like one), and most were first relaxed and ranked with a second learned potential. Such a start led DFT to the given form of [the surface with 1 hfac on its Al atom and 1 F fewer] and [the surface with 2 hfac on its Al atom and 2 F fewer]. This record's counts and times leave out that ranking, and the starts that weren't kept. Molecules' shapes and spins were searched with the learned potential OrbMol-v2. DFT relaxed the lowest one or few of each, and its own lowest is given. A lower form may exist."}, "known_errors": ["This sort missed our check against the temperatures at which chlorosilanes and TiCl₄ begin to etch fluoride powders, which tests only an order. Over 17 cases, the energy of an atom's whole removal from one flat face in r²SCAN+rVV10 put 28 of 38 like pairs (74%) in the measured order, where the mark was 75% and chance gives 50%. Those cases rest on seven slabs, and no other ligand or sort of surface was tested.", "A search with twice the effort and another seed led DFT to a form of one of the changed surfaces over 0.1 eV lower in 11 of 46 repeated cases (by up to 1.33 eV). Those repeats were made without any deeper search. On halides, slabs with 1.5 to 2.1 times the atoms changed 12 cases' energies by 0.076 eV on average (2.1% of their mean size), and by at most 0.22. VASP, on the same structures and where it found the same total moments, changed 26 cases' energies by 0.035 eV on average (1.3% of their mean size), and by at most 0.18. A finer k-mesh changed 24 cases' energies by 0.007 eV on average (0.2% of their mean size), and by at most 0.08.", "With two or more ligands on the atom, one search alone can miss a far lower form. ", "Molecules and crystals passed our check of the changes between like cases, against measured or tabulated enthalpies, which include the vibrations that these energies lack. r²SCAN+rVV10's mean errors, with their shares of the enthalpies' mean size, were 0.17 eV (5%) for 19 sublimations of halides, 0.10 eV (9%) for 13 gaseous dimers and adducts, 0.31 eV (33%) for 9 gas reactions that each exchange two to four F for Cl (half of it from InF₃ alone) and 0.33 eV (35%) for 4 reactions that form gaseous acetylacetonates. In the first two groups its values mostly lie above the enthalpies. On r²SCAN+rVV10's structures the four shares were 4, 8, 50 and 52% in HSE06-D3(BJ); 11, 10, 39 and 46% in rev-vdW-DF2; 43, 42, 41 and 53% in RPBE; 4, 5, 35 and 24% in ωB97M-V.", "Energies are electronic ones, extrapolated to no smearing, with no zero-point, thermal or entropy terms and no spin–orbit coupling. They hold for this slab and coverage, and the slab's size wasn't varied for this case.", "These are differences between minima. No barrier was calculated, nor any decomposition of the ligands, and each gas is the one written molecule, though some would condense or form larger ones."], "doubts": ["This is one patch of 1.1 nm² of one glass, whose sites differ from each other and from other patches'.", "Some of these results are doubtful; see the notes after them."], "values": [{"quantity": "energy to take up the last ligand from its acid", "definition": "[the surface with 1 hfac on its Al atom and 1 F fewer] + Hhfac → [the surface with 2 hfac on its Al atom and 2 F fewer] + HF", "eV": {"r²SCAN+rVV10": -0.55, "HSE06-D3(BJ)": -0.34, "rev-vdW-DF2": -0.26, "RPBE": 1.04, "ωB97M-V": -0.58}, "agreement": "The 4 methods with dispersion agree on the sign, and span 0.32 eV, or 58% of r²SCAN+rVV10's value. RPBE, without dispersion, has the opposite sign to r²SCAN+rVV10."}, {"quantity": "energy for the atom to leave with its ligands", "definition": "[the surface with 2 hfac on its Al atom and 2 F fewer] → [the surface without its Al atom and 3 F] + AlF(hfac)₂", "eV": {"r²SCAN+rVV10": 3.51, "HSE06-D3(BJ)": 3.15, "rev-vdW-DF2": 2.87, "RPBE": 0.4, "ωB97M-V": 3.52}, "agreement": "The 4 methods with dispersion agree on the sign, and span 0.65 eV, or 19% of r²SCAN+rVV10's value. RPBE, without dispersion, has the same sign as r²SCAN+rVV10."}, {"quantity": "energy for the atom to leave as its plain halide", "definition": "[the starting surface] → [the surface without its Al atom and 3 F] + AlF₃", "eV": {"r²SCAN+rVV10": 3.32, "HSE06-D3(BJ)": 3.21, "rev-vdW-DF2": 2.76, "RPBE": 1.75, "ωB97M-V": 3.16}, "agreement": "The 4 methods with dispersion agree on the sign, and span 0.56 eV, or 17% of r²SCAN+rVV10's value. RPBE, without dispersion, has the same sign as r²SCAN+rVV10."}, {"quantity": "energy of the whole removal from this site", "definition": "[the starting surface] + 2 Hhfac → [the surface without its Al atom and 3 F] + AlF(hfac)₂ + 2 HF", "eV": {"r²SCAN+rVV10": 2.25, "HSE06-D3(BJ)": 2.18, "rev-vdW-DF2": 1.93, "RPBE": 1.29, "ωB97M-V": 2.08}, "agreement": "The 4 methods with dispersion agree on the sign, and span 0.32 eV, or 14% of r²SCAN+rVV10's value. RPBE, without dispersion, has the same sign as r²SCAN+rVV10."}], "notes": ["With 1 hfac, the Al atom has moved 2.9 Å from its site.", "With 2 hfac, the Al atom has moved 2.8 Å from its site."], "states": {"about": "All of these are r²SCAN+rVV10's, unless a key names another method. An atom's number is its place in the cell, and a bonded neighbour is any atom within about 1.3 times the sum of the covalent radii. A slab's gap and edges are those of the whole thin slab at its k-points, surface states and underside included, so they aren't the material's own. Where a molecule has no bound empty level, its LUMO is a state of its box. The dipole is the whole cell's, and is positive where its positive end is on top. Numbers differ from state to state. Positions are those of the reacting atom, its ligands and their bonded neighbours, or of the atoms around a vacancy, with the vacuum along +z.", "each": [{"state": "the starting surface", "formula": "Al₃₆H₆O₅₃F₈", "bonded_neighbours_Å": {"Al84": "F101 1.64, F100 1.75, O86 1.78, O87 1.80"}, "bonds_that_tie_it_to_the_surface_Å": {"Al84": [1.75, 1.78, 1.8]}, "bader_charges_e": {"Al84": 2.6}, "gap_eV": {"r²SCAN+rVV10": 4.63, "HSE06-D3(BJ)": 5.66}, "band_edges_from_the_vacuum_eV": {"r²SCAN+rVV10": {"highest_filled": -8.27, "lowest_empty": -3.63}, "HSE06-D3(BJ)": {"highest_filled": -9.13, "lowest_empty": -3.47}}, "dipole_e_Å": -1.2, "positions_Å": "Al84 7.92 0.13 15.73; O86 7.71 1.89 15.75; O87 6.61 -0.63 14.77; F100 9.49 0.29 14.96; F101 8.12 -0.68 17.14"}, {"state": "the surface with 1 hfac on its Al atom and 1 F fewer", "formula": "Al₃₆C₅H₇O₅₅F₁₃", "other_starts_relaxed_by_dft_lie_higher_by_eV": [0.07, 0.07, 0.22, 0.22], "bonded_neighbours_Å": {"Al84": "F102 1.76, O87 1.77, O115 1.80, O103 1.87, O78 1.90"}, "bonds_that_tie_it_to_the_surface_Å": {"Al84": [1.76, 1.77, 1.9]}, "ligands'_bonds_to_metal_atoms_Å": ["hfac: O103–Al84 1.87, O115–Al84 1.80"], "rise_from_its_starting_place_Å": 0.37, "bader_charges_e": {"Al84": 2.61, "O103": -1.3, "O115": -1.33, "sum over the ligands": -0.87}, "gap_eV": {"r²SCAN+rVV10": 3.2, "HSE06-D3(BJ)": 4.32}, "dipole_e_Å": -0.84}, {"state": "the surface with 2 hfac on its Al atom and 2 F fewer", "formula": "Al₃₆C₁₀H₈O₅₇F₁₈", "other_starts_relaxed_by_dft_lie_higher_by_eV": [0.48, 0.48, 0.6, 0.65], "bonded_neighbours_Å": {"Al84": "F101 1.80, O87 1.84, O116 1.86, O114 1.87, O128 1.87, O78 2.12"}, "bonds_that_tie_it_to_the_surface_Å": {"Al84": [1.8, 1.84, 2.12]}, "ligands'_bonds_to_metal_atoms_Å": ["hfac: O102–Al89 1.81, O114–Al84 1.87", "hfac: O116–Al84 1.86, O128–Al84 1.87"], "rise_from_its_starting_place_Å": 0.59, "bader_charges_e": {"Al84": 2.63, "O102": -1.33, "O114": -1.31, "O116": -1.31, "O128": -1.3, "sum over the ligands": -1.78}, "gap_eV": {"r²SCAN+rVV10": 2.9, "HSE06-D3(BJ)": 3.81}, "band_edges_from_the_vacuum_eV": {"r²SCAN+rVV10": {"highest_filled": -7.19, "lowest_empty": -4.3}, "HSE06-D3(BJ)": {"highest_filled": -7.76, "lowest_empty": -3.94}}, "dipole_e_Å": -0.65, "positions_Å": "O78 6.48 -3.40 15.03; Al84 5.98 -1.79 16.32; O87 6.35 -0.94 14.73; Al89 7.66 -5.06 15.57; F101 4.25 -2.09 15.93; O102 7.19 -4.85 17.30; C103 7.55 -4.71 18.50; C104 8.74 -5.56 18.97; F105 8.37 -6.84 19.06; F106 9.75 -5.46 18.11; F107 9.18 -5.17 20.18; C108 6.89 -3.91 19.43; C109 5.87 -3.05 19.04; C110 5.01 -2.38 20.13; F111 5.09 -1.04 20.04; F112 3.73 -2.72 19.97; F113 5.39 -2.72 21.37; O114 5.53 -2.74 17.87; H115 7.16 -3.98 20.47; O116 7.73 -1.71 16.92; C117 8.24 -0.85 17.70; C118 9.74 -1.08 17.95; F119 10.43 -0.79 16.84; F120 9.97 -2.37 18.26; F121 10.21 -0.33 18.95; C122 7.60 0.22 18.29; C123 6.29 0.51 17.92; C124 5.65 1.82 18.42; F125 4.33 1.73 18.45; F126 5.99 2.82 17.58; F127 6.09 2.14 19.64; O128 5.56 -0.16 17.13; H129 8.14 0.89 18.94"}, {"state": "Hhfac", "formula": "C₅H₂O₂F₆", "bonded_neighbours_Å": {"H1": "O14 1.01"}, "bader_charges_e": {"H1": 0.65, "O14": -1.16}}, {"state": "HF", "formula": "HF", "bonded_neighbours_Å": {"H1": "F2 0.92"}, "bader_charges_e": {"H1": 0.72, "F2": -0.72}}, {"state": "the surface without its Al atom and 3 F", "formula": "Al₃₅H₆O₅₃F₅", "other_starts_relaxed_by_dft_lie_higher_by_eV": [0.28, 0.71], "bonded_neighbours_Å": {"O84": "Al82 1.69, Al75 1.70", "Al82": "O74 1.68, O84 1.69, O53 1.78, O85 1.92", "Al72": "O74 1.68, O78 1.76, O70 1.80, O59 1.88", "O85": "Al60 1.76, Al51 1.79, Al82 1.92", "Al63": "O77 1.72, O52 1.79, O66 1.80, O48 1.81", "Al60": "O67 1.76, O85 1.76, O47 1.77, O48 1.79", "Al62": "O80 1.75, O67 1.79, O53 1.79, O69 1.83", "Al51": "O85 1.79, O38 1.80, O64 1.82, O59 1.85"}, "gap_eV": {"r²SCAN+rVV10": 4.07, "HSE06-D3(BJ)": 5.1}, "dipole_e_Å": -1.22, "positions_Å": "Al51 5.98 -0.50 11.75; Al60 8.16 1.92 12.06; Al62 6.11 3.45 13.72; Al63 11.06 1.40 13.57; Al72 7.09 -2.19 13.90; Al82 6.81 0.66 14.44; O84 8.17 1.27 15.23; O85 7.17 0.56 12.56"}, {"state": "AlF(hfac)₂", "formula": "AlC₁₀H₂O₄F₁₃", "bonded_neighbours_Å": {"Al1": "F2 1.65, O29 1.83, O3 1.83, O17 1.89, O15 1.89"}, "bader_charges_e": {"Al1": 2.61, "F2": -0.87, "O3": -1.32, "O15": -1.28, "O17": -1.28, "O29": -1.32}, "homo_lumo_gap_eV": {"r²SCAN+rVV10": 3.45, "HSE06-D3(BJ)": 4.32}, "positions_Å": "Al1 11.35 9.92 8.15; F2 12.00 9.76 6.64; O3 10.23 11.32 8.51; C4 8.98 11.44 8.32; C5 8.45 12.84 8.65; F6 8.69 13.12 9.94; F7 9.07 13.75 7.91; F8 7.14 12.94 8.43; C9 8.12 10.45 7.88; C10 8.64 9.18 7.64; C11 7.70 8.03 7.22; F12 6.45 8.46 7.03; F13 8.14 7.48 6.09; F14 7.68 7.09 8.17; O15 9.84 8.84 7.77; H16 7.07 10.66 7.75; O17 12.74 11.03 8.80; C18 13.62 10.76 9.65; C19 14.66 11.88 9.84; F20 15.24 12.18 8.68; F21 15.62 11.53 10.71; F22 14.05 12.97 10.31; C23 13.72 9.58 10.40; C24 12.73 8.63 10.24; C25 12.75 7.35 11.08; F26 13.80 7.31 11.91; F27 11.64 7.28 11.82; F28 12.80 6.27 10.29; O29 11.75 8.68 9.43; H30 14.51 9.44 11.11"}, {"state": "AlF₃", "formula": "AlF₃", "bonded_neighbours_Å": {"Al1": "F4 1.63, F3 1.63, F2 1.63"}, "bader_charges_e": {"Al1": 2.6, "F4": -0.87}}]}, "notes_on_the_results": {"doubts": ["In the surface with 2 hfac on its Al atom and 2 F fewer the ligands come within 2.9 Å of their periodic images, so its energy is that of a crowded layer."]}, "run_times": ["r²SCAN+rVV10 relaxation in our DFT code, with the learned potential PET-MAD choosing the steps, 17 runs (99 to 129 atoms): 34 to 219 s each on 16 vCPUs (AMD EPYC, AMD EPYC 9755, Intel Xeon, Intel Xeon 6975P-C).", "r²SCAN+rVV10 single point in our DFT code, with a search for lower electronic states, 17 runs (99 to 129 atoms): 38 to 130 s each on 16 vCPUs (AMD EPYC, AMD EPYC 9755, Intel Xeon).", "search for low forms with the learned potential PET-MAD and D3(BJ), 7 runs (99 to 129 atoms): 2,687 to 3,803 s each on 16 vCPUs (AMD EPYC).", "search for low forms with the learned potential PET-MAD and D3(BJ) (103 atoms): 2,153 s on 32 vCPUs (Intel Xeon).", "rev-vdW-DF2 single point in our DFT code, with a search for lower electronic states, 5 runs (99 to 129 atoms): 43 to 100 s each on 16 vCPUs (AMD EPYC, AMD EPYC 9755, Intel Xeon).", "RPBE single point in our DFT code, with a search for lower electronic states, 5 runs (99 to 129 atoms): 21 to 68 s each on 16 vCPUs (AMD EPYC, AMD EPYC 9755).", "HSE06-D3(BJ) single point in our DFT code, with a search for lower electronic states, 2 runs (99 to 103 atoms): 13 to 14 s each on one H200.", "ωB97M-V single point in our DFT code, with a search for lower electronic states, 2 runs (99 to 103 atoms): 22 to 26 s each on one H200.", "HSE06-D3(BJ) single point in our DFT code, with a search for lower electronic states, 2 runs (116 to 129 atoms): 20 to 21 s each on one H100.", "ωB97M-V single point in our DFT code, with a search for lower electronic states, 2 runs (116 to 129 atoms): 30 to 32 s each on one H100.", "search for a molecule's low forms with the learned potential OrbMol-v2, 4 runs (2 to 30 atoms): 16 to 238 s each on 8 vCPUs (AMD EPYC).", "r²SCAN+rVV10 relaxation of a molecule in our DFT code, with the learned potential OrbMol-v2 choosing the steps, 4 runs (2 to 30 atoms): 12 to 60 s each on 16 vCPUs (AMD EPYC).", "r²SCAN+rVV10 single point of a molecule in our DFT code, with a search for lower electronic states, 2 runs (15 to 30 atoms): 29 to 62 s each on 16 vCPUs (AMD EPYC).", "rev-vdW-DF2 single point of a molecule in our DFT code, with a search for lower electronic states, 2 runs (15 to 30 atoms): 20 to 34 s each on 16 vCPUs (AMD EPYC).", "RPBE single point of a molecule in our DFT code, with a search for lower electronic states, 2 runs (15 to 30 atoms): 13 to 21 s each on 16 vCPUs (AMD EPYC).", "HSE06-D3(BJ) single point of a molecule in our DFT code, with a search for lower electronic states (15 atoms): 19 s on one H200.", "ωB97M-V single point of a molecule in our DFT code, with a search for lower electronic states, 2 runs (15 to 30 atoms): 22 to 29 s each on one H200.", "r²SCAN+rVV10 single point of a molecule in our DFT code, with a search for lower electronic states, 2 runs (2 to 4 atoms): 29 to 32 s each on 8 vCPUs (AMD EPYC).", "rev-vdW-DF2 single point of a molecule in our DFT code, with a search for lower electronic states, 2 runs (2 to 4 atoms): 18 s each on 8 vCPUs (AMD EPYC).", "RPBE single point of a molecule in our DFT code, with a search for lower electronic states, 2 runs (2 to 4 atoms): 9 to 10 s each on 8 vCPUs (AMD EPYC).", "HSE06-D3(BJ) single point of a molecule in our DFT code, with a search for lower electronic states, 2 runs (2 to 4 atoms): 19 to 20 s each on 8 vCPUs (AMD EPYC).", "ωB97M-V single point of a molecule in our DFT code, with a search for lower electronic states, 2 runs (2 to 4 atoms): 63 to 66 s each on 8 vCPUs (AMD EPYC).", "HSE06-D3(BJ) single point of a molecule in our DFT code, with a search for lower electronic states (30 atoms): 20 s on one H100.", "HSE06-D3(BJ) single point in our DFT code, with a search for lower electronic states (99 atoms): 328 s on 16 vCPUs (Intel Xeon).", "ωB97M-V single point in our DFT code, with a search for lower electronic states (99 atoms): 531 s on 16 vCPUs (Intel Xeon)."]}